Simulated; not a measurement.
{"formula": "Li2Sn3Br8", "space_group": "C2/m", "property": "refractive index and optical absorption", "method": {"name": "r²SCAN+rVV10 by independent particles, moved to HSE06's gap, without excitons, local fields, phonons or spin–orbit coupling", "program": "dft", "known_error": "In our tests on 54 crystals with direct gaps over 1.2 eV, it missed the refractive index measured below the gap by 3% on average, while Abbe numbers were about a quarter too high, and absorption near the edge was often only half the measured."}, "notes": ["The onsets share the error of HSE06's gap. In our tests on 31 oxides and halides of Zn, Cd, Ga, In, Ge, Sn or Sb, HSE06's gap was nearly always narrower than the measured one, by 0.55 eV on average.", "Coordinates of k are in the reciprocal axes of the conventional cell.", "The remaining notes are on the crystal's structure and ground state.", "The gap of a halide in r²SCAN+rVV10 is typically 25 to 35% too narrow, by our tests."], "caution": "Some of these results are doubtful; see the notes after them.", "values": {"refractive_index_at_long_wavelengths": 2.14, "electronic_permittivity": 4.6, "refractive_index_at_589_nm": 2.26, "refractive_index_at_589_nm_by_polarisation": {"at 42° from a": 2.24, "along b": 2.27, "at 21° from c": 2.28}, "birefringence_at_long_wavelengths": 0.033, "birefringence_at_589_nm": 0.036, "abbe_number": 13, "onset_of_direct_absorption_at_1_per_μm_eV": 3.43, "onset_above_band_gap_eV": 0.28, "onset_of_direct_absorption_at_10_per_μm_eV": 3.82, "direct_absorption_at_589_nm_per_μm": 0, "efficiency_of_an_ideal_solar_cell_0.5_μm_thick_by_direct_absorption_percent": 2.0}, "structure": {"cell": {"a": 13.878, "b": 8.561, "c": 7.361, "beta": 110.79}, "sites": [["Li", "4i", 0.3365, 0, 0.8914], ["Sn", "2a", 0, 0, 0], ["Sn", "4h", 0, 0.2604, 0.5], ["Br", "4i", 0.1363, 0, 0.7631], ["Br", "4i", 0.3697, 0, 0.2584], ["Br", "8j", 0.1276, 0.2507, 0.2523]], "relaxed_in": "r²SCAN+rVV10", "starting_structure": "a calculated one from the Alexandria database"}, "ground_state": {"method": "r²SCAN+rVV10", "program": "dft", "energy_above_hull_meV_per_atom": 58, "magnetic_order": "none"}, "notes_on_the_results": {"notes": ["Every transition is moved up by 0.48 eV, which makes the least direct gap 3.14 eV, as in HSE06. That is also its band gap.", "The transition across r²SCAN+rVV10's least direct gap, at the zone-boundary point k = (1, 0, 0), is weak: its Kane energy 2|p|²/m is 0.64 eV, as a mean over polarisations. That is summed over the 2 transitions within about 0.03 eV of the lowest. The first transition at that point whose mean Kane energy is 1 eV or more lies 1.36 eV higher.", "Some polarisation reaches 1 per μm at 3.20 eV, and at 3.63 eV all of them do, a spread of 0.43 eV. The first polarisation lies nearly perpendicular to the bc plane and the last along c, 84° apart.", "Up to 10 eV, the mean ε₂, smoothed by 0.1 eV, has a peak of 7.5 at 5.4 eV.", "Sunlight (AM1.5G) offers 1.2 mA/cm² above the band gap of 3.14 eV, of which a film 500 nm thick on a mirror, with no reflection at its front, absorbs 0.8. With only the radiative loss of a perfect absorber with that gap, a film's efficiency would be 2.0%.", "Spin–orbit coupling, which is left out, narrows the least direct gap by 0.05 eV, and may move the onsets by as much."]}, "run_times": {"this_property": ["HSE06 single point with band energies (13 atoms, 3×3×3 k-mesh, bands at 6 k-points): 22 s on 16 vCPUs (Intel Xeon).", "r²SCAN+rVV10 single point with independent-particle optics (13 atoms, 48 k-points, 12-point k-mesh for the optics, 124 bands, k·p interpolation between the k-points): 59 s on 4 vCPUs (AMD EPYC).", "r²SCAN+rVV10 single point with independent-particle optics (13 atoms, 48 k-points, 1 k-point for the optics, 30 empty bands): 53 s on 4 vCPUs (Intel Xeon).", "Together these used 13 vCPU-minutes."]}}